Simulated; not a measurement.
{"formula": "Cu2GeS3", "space_group": "Cmc2_1", "property": "lattice thermal conductivity", "of": {"temperature_K": 600}, "method": {"name": "the phonons' Boltzmann equation with three-phonon, four-phonon and isotope scattering, and wave-like tunnelling between branches, on forces from r²SCAN", "program": "The DFT code, phono3py 4.13 and FourPhonon 1.3, with our own scripts for the force constants", "known_error": "In our tests near 300 K, some in PBEsol, crystals that were too anharmonic for this method or had imaginary modes came out at 0.3 to 4 times the measured value."}, "notes": ["The crystal is taken as perfectly ordered, and any mixing of its elements on one kind of site, as in a solid solution, would usually lower the conductivity, and greatly if their masses differ widely.", "An element's sites are numbered in the order in which the structure lists them.", "Wavevectors q are in the reciprocal axes of the conventional cell.", "The remaining notes are on the crystal's structure and ground state.", "r²SCAN puts Cu's and Ag's filled d levels too high, so such a compound's gap is typically 0.6 to 1.1 eV too narrow, and can close."], "caution": "Some of these results are doubtful; see the notes after them.", "values": {"conductivity_W_per_m_K": null}, "structure": {"cell": {"a": 11.091, "b": 6.436, "c": 6.15}, "sites": [["Cu", "8b", 0.1643, 0.1651, 0], ["Ge", "4a", 0, 0.3259, 0.476], ["S", "4a", 0, 0.333, 0.8579], ["S", "8b", 0.1668, 0.1692, 0.3702]], "relaxed_in": "r²SCAN", "starting_structure": "a calculated one from the Open Quantum Materials Database"}, "ground_state": {"method": "r²SCAN", "program": "dft", "energy_above_hull_meV_per_atom": 16, "magnetic_order": "none"}, "notes_on_the_results": {"notes": ["The conductivity isn't settled, since in displacements as large as thermal motion's at 600 K the cubic forces are 30.3% of the harmonic ones, and we trust force constants of the lattice at rest only up to 30%. Its phonons' widths are on average 7.7% of their frequencies. The fitted force constants give no imaginary phonon.", "The solution itself came to 3.04 W/(m K), as a mean over directions. That and the figures below may be far off, and count as no values. In our tests, crystals that were too anharmonic mostly came out at 0.4 to 0.9 times their measured conductivities, but CuI at 4 times. The force constants were fitted to the forces in 118 randomly displaced supercells, with Born charges found by perturbation theory with r²SCAN.", "By direction, the solution came to 3.05 W/(m K) along a, 2.93 along b and 3.14 along c.", "The heat capacity is 2.21 MJ/(m³ K). In displacements as large as classical thermal motion's, the cubic forces are 30% of the harmonic ones. The strongest bonds set that figure, which says little of a loosely held atom. Over all the modes, most of which carry little heat, the phonons' widths are on average 7.7% of their frequencies. Four-phonon collisions make 23% of the scattering of those that carry the heat.", "Half of the heat is carried by phonons below 39 cm⁻¹, and nine tenths below 68, in a spectrum that reaches 422 and whose widest gap runs from 180 to 240. Half is carried by free paths of over 66 nm, in modes that hold 0.32% of the heat capacity. Half is carried by phonons that are faster than 2.6 km/s, and half by those that live longer than 22 ps. These medians follow whichever modes still carry the heat, so more scattering can raise them.", "By frequency, 13% of the heat is carried below 20 cm⁻¹, and from there, in steps of 10 cm⁻¹, the shares are 15, 25, 19, 12, 7, 3 and 1%, with 5% above 90. By branch, counted from the lowest at each wavevector, the first 6 carry 34, 35, 22, 2, 2 and 0%, and the other 30 together 5%.", "These are the 8 modes with the largest shares of the heat on this mesh of 810 wavevectors, each with its number of equivalent wavevectors, its frequency, speed and lifetime, and their joint share: branch 3 at q = (0, 1/9, 0), ×2, 31 cm⁻¹, 5.3 km/s, 41 ps, 3.4%; branch 3 at q = (0, 0, 1/9), ×2, 36 cm⁻¹, 5.8 km/s, 30 ps, 3.2%; branch 3 at q = (1/5, 0, 0), ×2, 33 cm⁻¹, 5.2 km/s, 36 ps, 3.1%; branch 3 at q = (1/5, 0, 1/9), ×4, 45 cm⁻¹, 5.1 km/s, 21 ps, 2.8%; branch 2 at q = (0, 1/9, 0), ×2, 16 cm⁻¹, 2.7 km/s, 130 ps, 2.7%; branch 3 at q = (0, 1/9, 1/9), ×4, 44 cm⁻¹, 5.1 km/s, 20 ps, 2.7%; branch 1 at q = (1/5, 1/9, 1/9), ×8, 28 cm⁻¹, 2.6 km/s, 42 ps, 2.7%; branch 2 at q = (1/5, 0, 0), ×2, 17 cm⁻¹, 2.8 km/s, 110 ps, 2.6%. The modes nearest Γ also stand for the longer waves that the mesh misses, so their shares, and those of the lowest frequencies, depend on the mesh. The four-phonon rates are sampled at random, so the lifetime and share of a mode that is scattered mostly that way can be far off.", "It would be 31% higher without four-phonon scattering, the same with one isotope of each element, and the same by relaxation times, which treat every collision as resisting the flow. Tunnelling between modes gives 7% of it, or 0.20 W/(m K), which is left out of the shares of the heat above. Our own correction for the longest sound waves, which phono3py's mesh samples poorly, gives 17% of the conductivity. In grains of 100 nm, whose walls scatter every phonon, it is 1.78 W/(m K), or 59% as much. That includes 0.20 W/(m K) of tunnelling, which was calculated again with the walls' scattering added to the modes' widths. Of the heat in those grains, tunnelling aside, half is carried below 46 cm⁻¹ and nine tenths below 81, and the lowest three branches carry 84%. With tunnelling, the conductivity within such a grain is 1.76 W/(m K) along a, 1.68 along b and 1.90 along c. Tunnelling isn't calculated again for the mean values without four-phonon scattering and with one isotope of each element, but is held at 0.20 W/(m K).", "By the fitted force constants, the lowest optical mode at Γ is 64 cm⁻¹, moving the atoms mostly along a, with 65% of its kinetic energy on Cu, 22% on S (14% on S2) and 13% on Ge; and the lowest mode of the waves that double the cell, at q = (0, 0, 1/2), is 54 cm⁻¹, with 55% of its kinetic energy on Cu, 26% on S (18% on S2) and 19% on Ge. A mode can be low because its atoms are heavy, so these shares needn't show which atom is held most loosely.", "At 600 K its phonons are strongly damped. Heat then also shifts their frequencies, which is left out, and can change the value by a third or more.", "A separate calculation of its harmonic spectrum, by frozen waves, found no imaginary mode at its own wavevectors.", "The remaining notes are on the crystal's structure and ground state.", "Another structure of this formula, one from the Materials Project in space group Cc, lies 7 meV per atom below the crystal."]}, "run_times": {"this_property": ["Drawing of randomly displaced supercells: 2 s on 4 vCPUs (Intel Xeon).", "r²SCAN single point, 84 runs: from 8 s (36 atoms, 12 k-points) to 24 s (60 atoms, 9 k-points) on 16 vCPUs (AMD EPYC), summing to 20 min.", "r²SCAN single point, 38 runs: from 22 s (36 atoms, 2×2×2 k-mesh) to 29 s (48 atoms, 6 k-points) on 4 vCPUs (AMD EPYC), summing to 16 min.", "r²SCAN DFPT permittivity and Born charges with their ground state (12 atoms, 180 k-points, 576-point k-mesh for the density and further k-points of its own for the field's response): 3.8 min on 16 vCPUs (AMD EPYC).", "phono3py and FourPhonon, phonon Boltzmann transport with three-phonon scattering and randomly sampled four-phonon processes, after a fit of force constants to given forces (12 atoms, 810 three-phonon q-points): 4.4 min on 16 vCPUs (AMD EPYC).", "Together these used 8.5 vCPU-hours."]}}